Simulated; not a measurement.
{"formula": "MgCu2", "space_group": "Fd-3m", "property": "the elastic constants, and the bulk, shear and Young's moduli", "method": {"name": "small strains, starting from the crystal as relaxed in PBEsol", "program": "our DFT code", "run_in": "PBEsol", "as_run": ["The strained cells have a Gaussian smearing of 0.1 eV, on a k-mesh whose supercell is about 100 Å across.", "Our DFT code strained the relaxed crystal, in PBEsol."], "in_general": "The cell is strained slightly along each independent direction, its atoms are relaxed, and the elastic constants are read from the stresses, in the ground state's own method and magnetic order. The moduli are Hill's means for a dense polycrystal at 0 K. They say how a perfect crystal gives at first, and nothing of when it yields or breaks. Our DFT code, VASP or ABINIT gives the forces and stresses, and our own scripts fit the constants to them. Outside our DFT code they also relax the atoms, and they correct VASP's stress for its cutoff."}, "notes": ["Our DFT code strained the relaxed crystal, in PBEsol."], "values": {"bulk_modulus_in_GPa": 105, "shear_modulus_in_GPa": 43, "Young's_modulus_in_GPa": 114}, "structure": {"origin_choice": 2, "cell": {"a": 6.934}, "sites": [["Mg", "8a", 0.125, 0.125, 0.125], ["Cu", "16d", 0.5, 0.5, 0.5]], "relaxed_in": "PBEsol", "starting_structure": "a measured one from the Crystallography Open Database"}, "notes_on_the_results": {"notes": ["Elastic constants in GPa (atoms relaxed under strains of about 2%): C₁₁ = 150, C₁₂ = 83.2, C₄₄ = 51.5.", "A polycrystal, by Hill's mean: bulk modulus 105 GPa, shear modulus 43.2 GPa, Young's modulus 114 GPa, Poisson's ratio 0.32.", "The strained cells have a Gaussian smearing of 0.1 eV, on a k-mesh whose supercell is about 100 Å across. A Gaussian smearing of 0.1 eV, as here, can hide a softness that comes from flat bands at the Fermi level, and this calculation tests neither that width nor its k-mesh."]}, "run_times": {"this_calculation": ["Our DFT code, PBEsol relaxation in a fixed cell for the elastic constants, 2 runs (6 atoms, 21×21×21 k-mesh): 4.0 min (2 steps) and 5.7 min (3 steps) on 4 vCPUs (Intel Xeon)."]}}